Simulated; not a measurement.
{"formula": "Cr2O3", "space_group": "R-3c", "property": "the electronic and static permittivities, Born charges and optical vibrations at Γ", "method": {"name": "the dielectric response, starting from the crystal as relaxed in HSE06", "program": "our DFT code", "run_in": "HSE06", "as_run": ["Our DFT code calculated the response to a field and the vibrations at Γ by perturbation theory in HSE06, for the relaxed crystal, in its magnetic order. The force constants come from a coarser k-mesh than usual, on which soft polar vibrations come out too soft."], "by_quantity": ["birefringence: HSE06, of the electrons alone, at long wavelengths; in size", "refractive index: HSE06, of the electrons alone, at long wavelengths"], "in_general": "Perturbation theory gives the electronic permittivity and, except in most magnets, the Born charges. Where it can't take the ground state's functional, another stands in. Harmonic vibrations give the ions' part. Against measurements, r²SCAN's electronic permittivity was typically 5% off (HSE06's 2%), at worst 31% high or 66% low, and the top frequency 3%. Across 120 crystals, r²SCAN's static permittivity was typically 4% off below 20, and 21% above. Our DFT code gives the electrons' response and force constants. A repeat uses VASP. Our own scripts take slopes where runs give only forces or Berry phases, impose symmetry and sum rules, find the modes, and apply Gonze and Lee's formulas."}, "notes": ["Our DFT code calculated the response to a field and the vibrations at Γ by perturbation theory in HSE06, for the relaxed crystal, in its magnetic order. The force constants come from a coarser k-mesh than usual, on which soft polar vibrations come out too soft."], "values": {"electronic_permittivity": 5.25, "static_permittivity": 10.3, "refractive_index": 2.291, "birefringence": 0.041, "lowest_optical_vibration_at_Γ_in_cm⁻¹": 264, "highest_vibration_at_Γ_without_the_longitudinal_shift_in_cm⁻¹": 700, "highest_vibration_at_Γ_with_the_longitudinal_shift_in_cm⁻¹": 754}, "structure": {"cell": {"a": 4.949, "c": 13.589}, "sites": [["Cr", "12c", 0, 0, 0.1527], ["O", "18e", 0.3054, 0, 0.25]], "relaxed_in": "HSE06", "starting_structure": "a measured one from the Crystallography Open Database"}, "notes_on_the_results": {"notes": ["Electronic permittivity ε∞, with the ions held: 5.19 in the plane of a and b and 5.38 along c, with a mean of 5.25. Well below the gap and above the vibrations, the mean gives a refractive index of 2.291, and the birefringence is 0.041, with the higher index for a field along c.", "Born charges in e, as means over directions: Cr +3.22, O −2.15 (principal values −2.89, −2.42 and −1.13).", "Static permittivity, with the ions free and the cell held: 9.71 in the plane of a and b and 11.4 along c, with a mean of 10.3. Of the 5.01 that the ions add to the mean, 2.51 comes from the vibration at 536 cm⁻¹ (kinetic energy 77% O and 23% Cr), 1.54 from that at 528 cm⁻¹ (83% O and 17% Cr) and 0.45 from that at 418 cm⁻¹ (86% O and 14% Cr). The polar vibrations' mean frequency, weighted by what each adds and taken over inverse squares, is 524 cm⁻¹.", "Optical vibrations at Γ, without the longitudinal shift, run from 264 to 700 cm⁻¹, and number 27. The lowest one's kinetic energy is 97% Cr, and the highest one's 100% O. With the field that a long polar wave brings, the highest frequency in any direction is 754 cm⁻¹, and that vibration's kinetic energy is 71% O and 29% Cr."]}, "run_times": {"this_calculation": ["Our DFT code, HSE06 DFPT Γ-point phonons with their ground state (10 atoms, 50 k-points, spin-polarised): 7.1 min on 16 vCPUs (Intel Xeon).", "Our DFT code, HSE06 single point (10 atoms, 4×4×4 k-mesh, spin-polarised): 70 s on 16 vCPUs (Intel Xeon).", "Our DFT code, HSE06 DFPT permittivity and Born charges with their ground state (10 atoms, 4×4×4 k-mesh, spin-polarised): 5.9 min on 16 vCPUs (Intel Xeon).", "Together these used 3.8 vCPU-hours."]}}